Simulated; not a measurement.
{"formula": "Li2VSiO5", "space_group": "P4/nmm", "property": "refractive index and optical absorption", "method": {"name": "r²SCAN+U by independent particles, moved to HSE06's gap, without excitons, local fields, phonons or spin–orbit coupling", "program": "dft", "known_error": "We have no test on magnets, and in our tests on 54 other crystals with direct gaps over 1.2 eV, it missed the refractive index measured below the gap by 3% on average."}, "notes": ["In a magnet one shift for all transitions is crude, and those within an ion's own shell, which colour many such crystals, are missing.", "The onsets share the error of HSE06's gap. In our tests on seven magnetic oxides of Ti or V, HSE06's gap was 0.9 to 2.2 eV wider than the measured one.", "The remaining notes are on the crystal's structure and ground state.", "r²SCAN+U can choose the wrong magnetic order, or give one to a crystal that really has none.", "A U can give moments to a compound with one d electron that really has none, as it does the metal SrVO₃, and VO₂, whose ions really pair."], "caution": "Some of these results are doubtful; see the notes after them.", "values": {"refractive_index_at_long_wavelengths": 1.79, "electronic_permittivity": 3.21, "refractive_index_at_589_nm": 1.82, "refractive_index_at_589_nm_by_polarisation": {"across c": 1.77, "along c": 1.9}, "birefringence_at_long_wavelengths": 0.116, "birefringence_at_589_nm": 0.123, "abbe_number": 46, "onset_of_direct_absorption_at_1_per_μm_eV": 4.12, "onset_above_band_gap_eV": 0.14, "onset_of_direct_absorption_at_10_per_μm_eV": 6.7, "direct_absorption_at_589_nm_per_μm": 0, "efficiency_of_an_ideal_solar_cell_0.5_μm_thick_by_direct_absorption_percent": 0.0}, "structure": {"origin_choice": 2, "cell": {"a": 6.339, "c": 4.455}, "sites": [["Li", "4d", 0, 0, 0], ["V", "2c", 0.25, 0.25, 0.4164], ["Si", "2b", 0.75, 0.25, 0.5], ["O", "2c", 0.25, 0.25, 0.784], ["O", "8i", 0.25, 0.5438, 0.2814]], "relaxed_in": "r²SCAN+U (U = 1 eV on V)", "starting_structure": "a measured one from the Crystallography Open Database"}, "ground_state": {"method": "r²SCAN+U", "program": "dft", "energy_above_hull_meV_per_atom": 0, "magnetic_order": "antiferromagnetic"}, "notes_on_the_results": {"notes": ["Every transition is moved up by 1.71 eV, which makes the least direct gap 4.05 eV, as in HSE06. The band gap in HSE06 is 3.98 eV, and without phonons nothing is absorbed between the two.", "The transition across r²SCAN+U's least direct gap is forbidden or nearly so: its Kane energy 2|p|²/m is under 0.01 eV. The first transition at that point whose mean Kane energy is 1 eV or more lies 2.99 eV higher.", "Some polarisation reaches 1 per μm at 4.09 eV, but from 4.22 to 5.32 eV none does, and only at 5.77 eV do they all. By axis, it is first reached at 4.11 eV across c and 5.66 eV along c. In between, the strongest absorption falls back to 0.00 per μm, at 4.37 eV.", "Up to 11 eV, the mean ε₂, smoothed, has peaks of 4.7 at 8.0 eV and 5.8 at 8.6 eV.", "The order of its spins splits polarisations that the given structure makes alike, so the spread of the onsets is unsure, and the birefringence may owe something to that order.", "A weaker band lies below the main absorption, and the onset at 1 per μm may be either's."]}, "run_times": {"this_property": ["HSE06 single point with band energies (36 atoms, 45 k-points, bands at 7 k-points, spin-polarised): 95 s on 16 vCPUs (AMD EPYC).", "r²SCAN+U single point with independent-particle optics, 2 runs (36 atoms, 108 k-points, spin-polarised): 27 s (1 k-point for the optics, 67 empty bands) and 18 min (108 empty bands) on 16 vCPUs (AMD EPYC).", "Together these used 5.3 vCPU-hours."]}}